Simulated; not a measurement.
{"series": "β-Hydride elimination from X in PbX4, in the gas", "what_changes": "the ligand X", "about": "These values are gathered from the members' own records, and the series may have further members that aren't given here. A pair of members is compared in the methods that have both. The methods disagree on it if two put it in opposite orders, each by more than any stated margin, and it's otherwise too close to tell if one is within that margin. Signs are counted likewise. A percentage is null where the mean size is within the margin. Agreement between methods doesn't show that they're right.", "quantities": [{"quantity": "the reaction's enthalpy at 298 K, in kJ/mol", "methods_and_checks": ["Single points, in Gaussian bases, on PBE0-D3(BJ) structures, with shared vibrational and spin–orbit terms. CCSD(T) is in a triple-zeta basis, with MP2's correction to quadruple zeta. A member may never have been made. The check that follows covers only the members that are marked as within it. On 16 measured enthalpies of reductive elimination (of H2, CH4, SiH4 or a halogen, mostly from groups 13 and 14), ωB97M-V is off by a mean of 11 kJ/mol (3.7%), and passes the marks that were set beforehand."], "members": [{"member": "PbEt4 (X = Et)", "ωB97M-V": 99.0, "PBE0-D3(BJ)": 112.6, "r²SCAN-D4": 104.6, "ωB97M(2)": 103.2, "CCSD(T)": 99.9}, {"member": "Pb(NMe2)4 (X = NMe2, dimethylamido)", "note": "In ωB97M-V, the saddle is a mixture of spins (⟨S²⟩ is 0.26, against 0.00 for a pure singlet), and its energy isn't corrected for that. Its own record has more doubts.", "ωB97M-V": 65.9, "PBE0-D3(BJ)": 77.5, "r²SCAN-D4": 75.6, "ωB97M(2)": 73.5, "CCSD(T)": 72.2}, {"member": "Pb(NEtMe)4 (X = NEtMe, ethylmethylamido)", "ωB97M-V": 51.7, "PBE0-D3(BJ)": 59.8, "r²SCAN-D4": 57.7, "ωB97M(2)": 59.1}, {"member": "Pb(NEt2)4 (X = NEt2, diethylamido)", "ωB97M-V": 53.2, "PBE0-D3(BJ)": 59.7, "r²SCAN-D4": 59.0, "ωB97M(2)": 60.4}, {"member": "Pb(OMe)4 (X = OMe, methoxo)", "ωB97M-V": 45.9, "PBE0-D3(BJ)": 60.3, "r²SCAN-D4": 68.3, "ωB97M(2)": 54.8, "CCSD(T)": 51.4}, {"member": "Pb(OEt)4 (X = OEt, ethoxo)", "ωB97M-V": 41.0, "PBE0-D3(BJ)": 51.1, "r²SCAN-D4": 60.2, "ωB97M(2)": 49.8, "CCSD(T)": 49.5}, {"member": "Pb(OiPr)4 (X = OiPr, isopropoxo)", "ωB97M-V": 38.1, "PBE0-D3(BJ)": 47.8, "r²SCAN-D4": 56.4, "ωB97M(2)": 46.5}], "agreement": {"margin": 4.0, "all methods": {"on_each_member's_sign": {"agree": 7, "disagree": 0}, "on_each_pair's_order": {"agree": 12, "disagree": 2, "too_close_to_tell": 7}}, "PBE0-D3(BJ) against ωB97M-V": {"on_each_member's_sign": {"agree": 7, "disagree": 0}, "on_each_pair's_order": {"agree": 17, "disagree": 0, "too_close_to_tell": 4}, "mean_difference": 10.6, "mean_absolute_difference_as_percent_of_the_mean_size": 18.7, "mean_absolute_difference_in_changes_between_members_as_percent_of_their_mean_size": 15.3}, "r²SCAN-D4 against ωB97M-V": {"on_each_member's_sign": {"agree": 7, "disagree": 0}, "on_each_pair's_order": {"agree": 13, "disagree": 2, "too_close_to_tell": 6}, "mean_difference": 12.4, "mean_absolute_difference_as_percent_of_the_mean_size": 22.0, "mean_absolute_difference_in_changes_between_members_as_percent_of_their_mean_size": 37.3}, "ωB97M(2) against ωB97M-V": {"on_each_member's_sign": {"agree": 7, "disagree": 0}, "on_each_pair's_order": {"agree": 19, "disagree": 0, "too_close_to_tell": 2}, "mean_difference": 7.5, "mean_absolute_difference_as_percent_of_the_mean_size": 13.3, "mean_absolute_difference_in_changes_between_members_as_percent_of_their_mean_size": 7.6}, "CCSD(T) against ωB97M-V": {"on_each_member's_sign": {"agree": 4, "disagree": 0}, "on_each_pair's_order": {"agree": 5, "disagree": 0, "too_close_to_tell": 1}, "mean_difference": 5.3, "mean_absolute_difference_as_percent_of_the_mean_size": 8.4, "mean_absolute_difference_in_changes_between_members_as_percent_of_their_mean_size": 12.2}}}, {"quantity": "the saddle point's enthalpy over the separate reactants at 298 K, in kJ/mol", "methods_and_checks": ["Single points, in Gaussian bases, on PBE0-D3(BJ) structures, with shared vibrational and spin–orbit terms. CCSD(T) is in a triple-zeta basis, with MP2's correction to quadruple zeta. A member may never have been made. The check that follows covers only the members that are marked as within it. A check on 9 measured activation energies (of β-hydride elimination from alkyls of B, Al and Ga, and of the decay of SiH4, Si2H6 and GeH4) missed its marks, as only 5 gave a saddle in PBE0. With ωB97M-V added for such saddles, 9 of the same cases give one, and ωB97M-V is off by a mean of 10 kJ/mol (6.3%), and most on Si2H6, whose saddle lies under its products. Its changes between like molecules are 83% off, and too few are clear for a verdict."], "members": [{"member": "PbEt4 (X = Et)", "note": "PBE0-D3(BJ) gave no saddle here that could be followed down to both sides, so for this barrier the structures and vibrations of the saddle and the reactants are ωB97M-V's.", "ωB97M-V": 290.1, "PBE0-D3(BJ)": 268.3, "r²SCAN-D4": 244.7, "ωB97M(2)": 287.0, "CCSD(T)": 271.2}, {"member": "Pb(NMe2)4 (X = NMe2, dimethylamido)", "note": "In ωB97M-V, the saddle is a mixture of spins (⟨S²⟩ is 0.26, against 0.00 for a pure singlet), and its energy isn't corrected for that. The DFT code warned of the saddle in r²SCAN-D4 (changed spin), so that method's value is less sure.", "ωB97M-V": 161.8, "PBE0-D3(BJ)": 121.6, "r²SCAN-D4": 92.5, "ωB97M(2)": 162.3, "CCSD(T)": 143.2}, {"member": "Pb(OMe)4 (X = OMe, methoxo)", "ωB97M-V": 189.0, "PBE0-D3(BJ)": 174.7, "r²SCAN-D4": 158.7, "ωB97M(2)": 191.6, "CCSD(T)": 190.2}, {"member": "Pb(OEt)4 (X = OEt, ethoxo)", "ωB97M-V": 180.3, "PBE0-D3(BJ)": 166.6, "r²SCAN-D4": 152.7, "ωB97M(2)": 182.3, "CCSD(T)": 181.8}, {"member": "Pb(OiPr)4 (X = OiPr, isopropoxo)", "ωB97M-V": 178.2, "PBE0-D3(BJ)": 168.7, "r²SCAN-D4": 155.2, "ωB97M(2)": 176.9}], "agreement": {"margin": 4.0, "all methods": {"on_each_member's_sign": {"agree": 5, "disagree": 0}, "on_each_pair's_order": {"agree": 8, "disagree": 0, "too_close_to_tell": 2}}, "PBE0-D3(BJ) against ωB97M-V": {"on_each_member's_sign": {"agree": 5, "disagree": 0}, "on_each_pair's_order": {"agree": 9, "disagree": 0, "too_close_to_tell": 1}, "mean_difference": -19.9, "mean_absolute_difference_as_percent_of_the_mean_size": 10.0, "mean_absolute_difference_in_changes_between_members_as_percent_of_their_mean_size": 26.0}, "r²SCAN-D4 against ωB97M-V": {"on_each_member's_sign": {"agree": 5, "disagree": 0}, "on_each_pair's_order": {"agree": 8, "disagree": 0, "too_close_to_tell": 2}, "mean_difference": -39.1, "mean_absolute_difference_as_percent_of_the_mean_size": 19.6, "mean_absolute_difference_in_changes_between_members_as_percent_of_their_mean_size": 41.3}, "ωB97M(2) against ωB97M-V": {"on_each_member's_sign": {"agree": 5, "disagree": 0}, "on_each_pair's_order": {"agree": 9, "disagree": 0, "too_close_to_tell": 1}, "mean_difference": 0.14, "mean_absolute_difference_as_percent_of_the_mean_size": 1.0, "mean_absolute_difference_in_changes_between_members_as_percent_of_their_mean_size": 5.5}, "CCSD(T) against ωB97M-V": {"on_each_member's_sign": {"agree": 4, "disagree": 0}, "on_each_pair's_order": {"agree": 6, "disagree": 0}, "mean_difference": -8.7, "mean_absolute_difference_as_percent_of_the_mean_size": 4.9, "mean_absolute_difference_in_changes_between_members_as_percent_of_their_mean_size": 20.6}}}]}